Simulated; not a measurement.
{"formula": "Mn3Se4", "space_group": "P-1", "property": "orbital make-up of the electronic states", "method": {"name": "r²SCAN, with Löwdin's projections of the states", "program": "our DFT code", "known_error": "In our tests on 61 crystals, our DFT code and VASP agreed within 0.05 eV on a centre and 1 point on a share nine times in ten, but another choice of orbitals often changes a share by 10 to 60% of itself, and typically moves a centre by 0.1 eV, or by 0.3 for an early metal's d and 0.7 for a metal's p."}, "notes": ["Our DFT code projects the states on free atoms' orbitals, made orthogonal by Löwdin's method, and our own script averages over energy, so counts and shares are approximate.", "A shell's centre is the mean energy of the middle 80% of its filled states, over all its element's atoms, and its marks are the means around their 10% and 90% points. Its count includes its share of the bonds, so a formally empty shell has one too.", "Energies are from the Fermi level, and states are counted down to −12 eV, or −17 for Se 4p. A shell may have gaps between its marks, so its centre is a mean and needn't be a level. Weight in a distant band can pull a mark far out, and the centre too.", "Densities of states are of both spins, and are converged to about 5%, except beside narrow peaks and in dips. Those at the Fermi level are averaged over about 0.1 eV, so beside a steep edge they take in its tail.", "The rest of the states lies in shells that aren't named, such as most elements' outer s, or in no orbital, as between the atoms. Most metals' empty p shells aren't projected on, so their neighbours' counts and shares take in part of that weight.", "These states are calculated without spin–orbit coupling, which would split Se 4p.", "The remaining notes are on the crystal's structure and ground state.", "r²SCAN can give a metal moments that are too large, or that the real one lacks, and can choose the wrong order.", "r²SCAN's large moments on Mn made several metals' volumes over 5% too large in our tests."], "caution": "The crystal's structure or ground state is in some doubt; see the notes after the results.", "structure": {"cell": {"a": 3.88, "b": 6.433, "c": 6.755, "alpha": 64.99, "beta": 76.11, "gamma": 84.29}, "sites": [["Mn", "1a", 0, 0, 0], ["Mn", "2i", 0.3147, 0.2932, 0.4634], ["Se", "2i", 0.1086, 0.4485, 0.7535], ["Se", "2i", 0.3885, 0.0325, 0.2634]], "relaxed_in": "r²SCAN", "starting_structure": "a calculated one from the Open Quantum Materials Database"}, "values": {"filled_shells": {"Mn 3d": {"electrons_per_atom": 5.3, "centre_eV": -3.23, "lower_mark_eV": -4.5, "upper_mark_eV": -1.4}, "Se 4p": {"electrons_per_atom": 4.8, "centre_eV": -3.0, "lower_mark_eV": -5.1, "upper_mark_eV": -0.8}}, "states_at_the_fermi_level_per_eV_per_atom": 0.11, "mean_states_per_eV_per_atom_in_ranges_from_the_fermi_level": {"−1.5 to 0 eV": 0.55, "−0.3 to 0 eV": 0.37, "0 to 0.3 eV": 0.079, "0 to 1.5 eV": 0.19}, "shares_at_the_fermi_level_percent": {"Se 4p": 65, "Mn 3d": 31, "the rest": 4}, "states_at_the_fermi_level_per_eV_per_atom_of_its_element": {"Mn 3d": 0.081, "Se 4p": 0.13}}, "ground_state": {"method": "r²SCAN", "program": "our DFT code", "energy_above_hull_meV_per_atom": 24, "magnetic_order": "antiferromagnetic", "kind_of_order_is_decided_in_this_method": false}, "notes_on_the_results": {"notes": ["Within 1.5 eV of the Fermi level the density of states, per eV and atom and averaged over about 0.1 eV, is highest (0.69) at the lower end of that range. Unaveraged, it is under 0.002, as in a gap or a very light band, from about +1.23 to +1.53 eV.", "The remaining notes are on the crystal's structure and ground state.", "The crystal's relaxation began in space group C2/m with 7 atoms in the primitive cell, and didn't keep that symmetry.", "The magnetic order is undecided, since the lowest states are too close to rank with confidence.", "Against the structure on which the magnetic orders were first compared, the lowest one's relaxation strains the crystal by up to 9.0% and shifts atoms by up to 0.18 Å.", "The ground state's bands, in r²SCAN, touch or overlap only slightly, and that functional can close a real gap."]}, "run_times": {"this_property": ["Our DFT code, r²SCAN single point with density of states (14 atoms, 180 k-points, 1,089-point k-mesh for the density of states, spin-polarised): 3.8 min on 16 vCPUs (AMD EPYC)."]}}